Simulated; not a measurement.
{"formula": "HfFeRuSi", "space_group": "F-43m", "property": "Mössbauer parameters", "of": {"nucleus": "57Fe"}, "method": {"name": "r²SCAN", "program": "dft", "known_error": "In our tests its isomer shifts missed 37 measured ones by 0.07 mm/s on average, and its splittings were typically a quarter off, but far more in FeSi, FeP and FeSe and where d orbitals are nearly degenerate."}, "notes": ["The parameters are for atoms at rest. Velocities are for the γ ray of 14.41 keV.", "The isomer shift is against α-iron, at room temperature, from the density at the nucleus by a straight line that is fitted to the measured shifts of 37 sites.", "The values leave out spin–orbit coupling.", "The remaining notes are on the crystal's structure and ground state.", "r²SCAN puts the magnetic metals Cr, Fe and Co too low in energy beside many of their compounds, so one that has been made can seem unstable, most of all where that element is among its competing phases.", "In an intermetallic compound, boride, carbide or silicide of a transition metal, the gap in r²SCAN can be too wide as well as too narrow."], "structure": {"cell": {"a": 6.019}, "sites": [["Hf", "4a", 0, 0, 0], ["Fe", "4c", 0.25, 0.25, 0.25], ["Ru", "4d", 0.75, 0.75, 0.75], ["Si", "4b", 0.5, 0.5, 0.5]], "relaxed_in": "r²SCAN", "starting_structure": "a calculated one from the Open Quantum Materials Database"}, "values": {"sites": {"Fe": {"isomer_shift_mm_per_s": 0.38, "quadrupole_splitting_mm_per_s": 0}}}, "ground_state": {"method": "r²SCAN", "program": "dft", "energy_above_hull_meV_per_atom": 198, "magnetic_order": "none"}, "notes_on_the_results": {"notes": ["By Löwdin's projections, Fe's d orbitals hold 7.06 electrons. These counts move charge from anions to cations, so they compare only between sites with like neighbours, and to about 0.03 electron."]}, "run_times": {"this_property": ["r²SCAN single point with electric field gradients (4 atoms, 9×9×9 k-mesh): 6 s on 4 vCPUs (AMD EPYC).", "r²SCAN single point (4 atoms, 9×9×9 k-mesh): 5 s on 4 vCPUs (AMD EPYC).", "Together these used 44 vCPU-seconds."]}}